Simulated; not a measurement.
{"formula": "Ce2HfVN5", "space_group": "Cmc2_1", "property": "relaxed structure and formation energy", "method": {"name": "r²SCAN", "program": "dft", "known_error": "On magnetic metals in our tests, it missed measured formation enthalpies by 0.08 eV per atom and volumes by 2% on average. Its competing phases and elements may have used any of our builds. Put on one zero, their energies agreed within 0.13 meV per atom in nine of ten, but about one magnetic run in fifty ended in another state."}, "notes": ["A learned potential took the relaxation's first steps, and DFT finished it. No distortion of lower symmetry was looked for, except any that an order of spins or orbitals brings, so the crystal may be unstable against one.", "The values with spin–orbit coupling rest on a further run, with no atom moved and the spins started along c. All the others leave it out.", "The hull is built from a list of measured and predicted phases of these elements, in the same method. Most of those were relaxed by a learned potential and then loosely by DFT, which in a few left the potential's cell as it was.", "In our tests the cohesive energies of 22 transition metals missed by 0.4 eV per atom on average, and a compound carries its elements' errors in proportion.", "The states at the Fermi level are averaged over about 0.1 eV.", "A label such as Ce1 counts that element's sites, in the structure's order.", "The formation energy is relative to fcc Ce, hcp Hf, bcc V and N₂ molecules.", "Our list of phases has no other structure of this formula, so none was compared.", "r²SCAN leaves the 4f electron of trivalent Ce at the Fermi level, which can make an insulator a metal. A partly filled 4f shell has several states in r²SCAN, and a calculation can end in one that is up to 0.1 eV per atom above the lowest.", "r²SCAN can give a metal moments that are too large, or that the real one lacks, and can choose the wrong order.", "The moment on Ce is the spin alone, without the orbital moment, which opposes the spin and is usually larger."], "structure": {"cell": {"a": 3.341, "b": 13.362, "c": 10.349}, "sites": [["Ce", "4a", 0, 0.1108, 0], ["Ce", "4a", 0, 0.1435, 0.392], ["Hf", "4a", 0, 0.21, 0.6831], ["V", "4a", 0, 0.4828, 0.2282], ["N", "4a", 0, 0.0442, 0.6505], ["N", "4a", 0, 0.2837, 0.0347], ["N", "4a", 0, 0.3152, 0.3131], ["N", "4a", 0, 0.3702, 0.6891], ["N", "4a", 0, 0.4909, 0.899]], "relaxed_in": "r²SCAN", "before_relaxation": {"source": "a calculated one from the Alexandria database", "space_group": "Cmc2_1", "cell": {"a": 3.344, "b": 13.391, "c": 10.315}, "sites": [["Ce", "4a", 0, 0.1125, 0], ["Ce", "4a", 0, 0.1428, 0.3966], ["Hf", "4a", 0, 0.2111, 0.6866], ["V", "4a", 0, 0.4838, 0.2279], ["N", "4a", 0, 0.0451, 0.6497], ["N", "4a", 0, 0.2835, 0.039], ["N", "4a", 0, 0.3152, 0.3199], ["N", "4a", 0, 0.3713, 0.6905], ["N", "4a", 0, 0.4917, 0.9028]]}}, "values": {"formation_energy_eV_per_atom": -1.622, "energy_above_hull_meV_per_atom": 58, "cohesive_energy_eV_per_atom": 6.39, "band_gap_eV": 0.0, "states_at_fermi_level_per_eV_per_atom": 0.49, "unenhanced_sommerfeld_coefficient_mJ_per_K2_per_mol_of_atoms": 1.16, "density_g_per_cm3": 8.33, "volume_Å3_per_atom": 12.84, "magnetic_order": "ferromagnetic", "kind_of_order_is_decided_in_this_method": true, "net_moment_μB_per_formula_unit": 1.77, "formation_energy_with_spin_orbit_eV_per_atom": -1.624, "band_gap_with_spin_orbit_eV": 0.0, "states_at_fermi_level_with_spin_orbit_per_eV_per_atom": 0.52, "dimensions_of_bonding": 3, "is_polar": true, "nearest_neighbours_Å": {"V–N": 1.8, "Hf–N": 2.14, "Ce–N": 2.34}, "neighbours": {"Ce1": "8 N at 2.34 to 2.74 Å, 5 Ce (2 at 3.34, 1 at 3.58 and 2 at 3.85 Å), 4 V (2 at 3.36 and 2 at 3.50 Å) and 3 Hf (2 at 3.48 and 1 at 3.54 Å)", "Ce2": "8 N at 2.43 to 2.99 Å, 3 Hf (1 at 3.14 and 2 at 3.36 Å), 2 V at 3.20 Å and 5 Ce (2 at 3.34, 1 at 3.58 and 2 at 3.85 Å) [1 more N at 3.54 Å]", "Hf": "6 N at 2.14 to 2.27 Å, 2 V at 3.11 Å, 6 Ce at 3.14 to 3.54 Å and 2 Hf at 3.34 Å [HfN₆ octahedron, angles 82 to 101°]", "V": "5 N (4 at 1.80 to 2.01 and 1 at 2.41 Å), 2 Hf at 3.11 Å, 6 Ce (2 at 3.20, 2 at 3.36 and 2 at 3.50 Å) and 2 V at 3.34 Å [distorted VN₅ trigonal bipyramid]", "N1": "2 V at 1.89 Å (124° apart), 1 Hf at 2.24 Å and 2 Ce at 2.59 and 2.99 Å", "N2": "2 Hf at 2.27 Å and 3 Ce (1 at 2.34 and 2 at 2.43 Å)", "N3": "2 Hf at 2.17 Å (101° apart), 1 V at 2.41 Å and 3 Ce (1 at 2.44 and 2 at 2.74 Å)", "N4": "1 V at 2.01 Å, 1 Hf at 2.14 Å (V–N–Hf 170°) and 4 Ce (2 at 2.59 and 2 at 2.69 Å)", "N5": "1 V at 1.80 Å and 4 Ce (2 at 2.45 and 2 at 2.54 Å)"}, "lowest_mixture_of_other_formulas": [{"formula": "Ce3V2N6", "space_group": "I4/mmm", "share_of_atoms": 0.543, "formation_energy_eV_per_atom": -1.583, "structure_is_by_analogy": true}, {"formula": "CeHf3N5", "space_group": "Cmcm", "share_of_atoms": 0.333, "formation_energy_eV_per_atom": -1.927, "structure_is_from": "our own calculations"}, {"formula": "Ce3VN5", "space_group": "I4/mcm", "share_of_atoms": 0.111, "formation_energy_eV_per_atom": -1.603, "structure_is_from": "Alexandria"}, {"formula": "N2", "space_group": "Pa-3", "share_of_atoms": 0.012, "formation_energy_eV_per_atom": -0.016, "structure_is_from": "the Materials Project"}], "energy_above_that_mixture_meV_per_atom": 58}, "notes_on_the_results": {"notes": ["Through its 8 N, Ce1 shares faces with 3 Ce, edges with 3 Ce, 3 Hf and 4 V, and corners with 4 Ce and 3 Hf. Through its 8 N, Ce2 shares faces with 3 Ce and 1 Hf, edges with 3 Ce, 2 Hf and 2 V, and corners with 4 Ce, 2 Hf and 3 V. Through its 6 N, Hf shares a face with 1 Ce, edges with 5 Ce, 2 Hf and 2 V, and corners with 5 Ce and 1 V. Through its 5 N, V shares edges with 6 Ce and 2 Hf, and corners with 3 Ce, 1 Hf and 2 V (V–N–V 124°)."]}, "run_times": {"relaxation_and_ground_state": ["The learned potential PET-OMat, first guess at the structure, which DFT may not use (18 atoms): 10 s on 4 vCPUs (AMD EPYC).", "r²SCAN single point, 2 runs (18 atoms): 33 s (180 k-points, light settings) and 67 s (81 k-points, spin-polarised) on 4 vCPUs (Intel Xeon).", "r²SCAN single point, 17 runs (spin-polarised): from 24 s (18 atoms, 192 k-points, light settings) to 2.8 min (36 atoms, 216 k-points) on 16 vCPUs, summing to 19 min.", "r²SCAN relaxation (18 atoms, 180 k-points, spin-polarised, 9 steps): 2.7 min on 16 vCPUs (Intel Xeon).", "r²SCAN single point, with its SCF unconverged, 3 runs (36 atoms, 96 k-points, spin-polarised, light settings): 20 to 24 min each on 16 vCPUs (Intel Xeon), summing to 64 min.", "r²SCAN single point, 9 runs (spin-polarised, light settings): from 16 min (36 atoms, 96 k-points) to 52 min (72 atoms, 48 k-points) on 32 vCPUs (Intel Xeon), summing to 3.8 h.", "r²SCAN single point with band energies (18 atoms, 432 k-points, bands at 181 k-points, spin-polarised): 97 s on 16 vCPUs (Intel Xeon).", "r²SCAN single point with density of states (18 atoms, 96 k-points, 768-point k-mesh for the density of states, spin-polarised): 60 s on 16 vCPUs (Intel Xeon).", "r²SCAN+SOC single point with density of states (18 atoms, 96 k-points, 768-point k-mesh for the density of states): 70 s on 16 vCPUs (AMD EPYC).", "Together these used 144 vCPU-hours."]}}